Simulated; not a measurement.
{"formula": "PrScO3", "space_group": "Pnma", "property": "the electronic and static permittivities, Born charges and optical vibrations at Γ", "method": {"name": "the dielectric response, starting from the crystal as relaxed in r²SCAN0", "program": "our DFT code", "run_in": "r²SCAN0", "by_quantity": ["birefringence: r²SCAN0, of the electrons alone, at long wavelengths; in size", "refractive index: r²SCAN0, of the electrons alone, at long wavelengths"], "in_general": "Perturbation theory gives the electronic permittivity and, except in most magnets, the Born charges. Where it can't take the ground state's functional, another stands in. Harmonic vibrations give the ions' part. Against measurements, r²SCAN's electronic permittivity was typically 5% off (HSE06's 2%), at worst 31% high or 66% low, and the top frequency 3%. Across 120 crystals, r²SCAN's static permittivity was typically 4% off below 20, and 21% above. Our DFT code gives the electrons' response and force constants. A repeat uses VASP. Our own scripts take slopes where runs give only forces or Berry phases, impose symmetry and sum rules, find the modes, and apply Gonze and Lee's formulas.", "caveats": ["Our DFT code calculated the response to a field and the vibrations at Γ by perturbation theory in r²SCAN0, for the relaxed crystal. The force constants come from a coarser k-mesh than usual, and are corrected by the change that r²SCAN shows between the two. The field's k-mesh was a little too coarse. So the response is corrected by two thirds of the change that r²SCAN shows from that mesh to a converged one, since HSE06's electronic permittivity changed by about that share in our tests.", "Our PAW files hold the 4f electrons of Pr in the core, as those of a trivalent ion, so its 4f moments and levels are left out unless a method treats that shell by name."]}, "structure": {"cell": {"a": 5.787, "b": 8.018, "c": 5.598}, "sites": [["Pr", "4c", 0.0531, 0.25, 0.4858], ["Sc", "4a", 0, 0, 0], ["O", "4c", 0.4638, 0.25, 0.6022], ["O", "8d", 0.2026, 0.5543, 0.7018]], "relaxed_in": "r²SCAN0", "starting_structure": "a measured one from the Crystallography Open Database"}, "values": {"electronic_permittivity": 4.08, "static_permittivity": 21.3, "refractive_index": 2.019, "birefringence": 0.042, "lowest_optical_vibration_at_Γ_in_cm⁻¹": 95, "highest_vibration_at_Γ_without_the_longitudinal_shift_in_cm⁻¹": 694, "highest_vibration_at_Γ_with_the_longitudinal_shift_in_cm⁻¹": 694}, "notes_on_the_results": {"notes": ["Our DFT code calculated the response to a field and the vibrations at Γ by perturbation theory in r²SCAN0, for the relaxed crystal. The force constants come from a coarser k-mesh than usual, and are corrected by the change that r²SCAN shows between the two. The field's k-mesh was a little too coarse. So the response is corrected by two thirds of the change that r²SCAN shows from that mesh to a converged one, since HSE06's electronic permittivity changed by about that share in our tests. Uncorrected, its mean is 4.05.", "Electronic permittivity ε∞, with the ions held: 4.10 along a, 3.98 along b and 4.15 along c, with a mean of 4.08. Well below the gap and above the vibrations, the mean gives a refractive index of 2.019, and the birefringence is 0.042.", "Born charges in e, as means over directions: Pr +3.95, Sc +3.86, O1 −2.62 (principal values −3.06, −2.79 and −2.01), O2 −2.60 (principal values −3.18, −2.43 and −2.18).", "Static permittivity, with the ions free and the cell held: 19.7 along a, 21.8 along b and 22.6 along c, with a mean of 21.3. Of the 17.3 that the ions add to the mean, 3.25 comes from the vibration at 176 cm⁻¹ (kinetic energy 53% O, 31% Pr and 16% Sc), 3.23 from that at 157 cm⁻¹ (63% O, 23% Pr and 14% Sc) and 2.00 from that at 201 cm⁻¹ (39% O, 37% Pr and 24% Sc). The lowest vibration that adds 0.1 or more is at 113 cm⁻¹ (82% Pr and 13% Sc), and adds 0.20. The polar vibrations' mean frequency, weighted by what each adds and taken over inverse squares, is 212 cm⁻¹.", "Optical vibrations at Γ, without the longitudinal shift, run from 95 to 694 cm⁻¹, and number 57. The lowest one's kinetic energy is 85% Pr and 11% O, and the highest one's 100% O. With the field that a long polar wave brings, the polar vibrations reach 684 cm⁻¹ at most, so the highest frequency is still the 694 of one that isn't polar."]}, "run_times": {"this_calculation": ["Our DFT code, r²SCAN0 DFPT Γ-point phonons with their ground state (20 atoms, 18 k-points): 17 min on 16 vCPUs (AMD EPYC).", "Our DFT code, r²SCAN DFPT Γ-point phonons with their ground state, 2 runs (20 atoms): 75 s (18 k-points) and 2.4 min (36 k-points) on 16 vCPUs (AMD EPYC).", "Our DFT code, r²SCAN0 single point (20 atoms, 12 k-points): 25 s on 16 vCPUs (AMD EPYC).", "Our DFT code, r²SCAN0 DFPT permittivity and Born charges with their ground state (20 atoms, 12 k-points): 3.2 min on 16 vCPUs (AMD EPYC).", "Our DFT code, r²SCAN DFPT permittivity and Born charges with their ground state (20 atoms, 12 k-points): 1.8 min on 4 vCPUs (Intel Xeon).", "Our DFT code, r²SCAN DFPT permittivity and Born charges with their ground state (20 atoms, 36 k-points, 144-point k-mesh for the field's response in a reduced basis): 2.0 min on 16 vCPUs (Intel Xeon).", "Together these used 7.0 vCPU-hours."]}}